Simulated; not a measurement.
{"property": "hyperfine couplings of a paramagnetic defect, as ESR and ENDOR would see them", "host": "4H-SiC", "formula": "SiC", "defect": "O on a site of C next to S on a site of C", "symbol": "O_C–S_C", "charge": 1, "spin_S": "1/2", "lies_on": "the hexagonal site of C and the hexagonal site of C", "method": "Every coupling is calculated by DFT, and not measured, in the plane-wave PAW program VASP 6.6.1 (a patched build), with the tensors as in Szász, Hornos, Marsman and Gali (Phys. Rev. B 88, 075202). Each is under its method's name: the screened hybrid HSE06; DD-PBE0, an unscreened hybrid with a share of 1/ε∞ = 0.151 of exact exchange (with ε∞ from r²SCAN in our DFT code); the meta-GGA r²SCAN; or the GGA PBEsol. With less exact exchange a trapped carrier tends to spread further. The cell has 160 sites, on r²SCAN's lattice from our DFT code, with the Γ point alone, a cutoff of 400 eV and the PAW files C, O, S_GW and Si_GW. The starting structure and the spin came from an earlier search over sites, shapes and spins, in r²SCAN and HSE06 in our DFT code. HSE06 relaxed it at that spin, aiming at forces under 0.05 eV/Å. Each method was then made self-consistent at that one structure and spin, from HSE06's orbitals. To show the one k-point's error, which is probably smaller in the hybrids, PBEsol was also run on a 2×2×2 Monkhorst–Pack mesh. The contact term includes VASP's perturbative term for the core's polarisation at C and O, which VASP finds with a GGA's potential in every method. It leaves out the frozen core's polarisation at S and Si. The calculation is scalar-relativistic, with no spin–orbit coupling, and so has no g shift and no orbital term. It has no vibrations either. Nuclear spins, moments and abundances are from EasySpin's table, after Stone (IAEA INDC(NDS)-0658 and 0650).", "lab_check": "For nuclei other than transition-metal guests' own, the method passed its check against 73 measured couplings of 45 centres: HSE06's median error in a coupling's size was 7%, with 65 within 30%. DD-PBE0's was 7%, r²SCAN's 10% and PBEsol's 19%. HSE06's median error in 16 measured quadrupole couplings' sizes was 8%, and 58 of 71 centres had the point group of their source's model. Signs weren't checked, and many of the measured values were read from abstracts or from others' tables. Another 8 measured centres have no finished calculation.", "known_error": "In tests in HSE06 on a few centres, the largest coupling of the atom with the most spin changed by up to 7% in a cell twice as large (5 centres, in SiC, AlN, Si₃N₄ and HfO₂), by up to 3% with a higher cutoff and finer grids (9 centres), and by under 1% when relaxed further (10). In the first two of those tests, weaker couplings changed by up to 11% and 6%. All of those were at the Γ point. For five more centres in smaller cells of InGaZnO₄, In₂O₃ and ZnO, three of them at a mean-value point, the higher cutoff and finer grids changed none by over 4%. In narrower gaps the spin reaches further, and the errors are larger: for Se⁺ in Si, in PBEsol, 512 sites on a mesh changed the nearest Si's coupling by about 20%, and a weaker one by over a factor of two. Each PAW file was tested on a few small radicals or free ions, against all-electron X2C in PySCF in the same functional, with the coupling's operator by our own code. Each isotope below has VASP's error in a for the worst test with s-like spin, and for the worst with pure p or d spin, whose a comes from polarisation alone, where there was such a test. Those errors are percentages of the all-electron HSE06 value, and a positive one lies on the side away from zero. With p or d spin, much of r²SCAN's and PBEsol's difference from HSE06 in a is this error in the core's treatment, so b and the atoms' spins compare the functionals more fairly. The field gradients weren't tested in that way. Quadrupole couplings of B, Zn, Ga, Ge and In may be somewhat off. Searching 61 defects again, with three times the random moves, found a lower state at 7 of their 183 stable charges (4%).", "definitions": "Couplings are for H = S·A·I, with the state's whole spin S, and include the sign of the isotope's magnetic moment. The isotropic part a is the contact term. The axial part b is half of the dipolar principal value of largest size, so an axial tensor has a + 2b along its axis and a − b across it. At g = 2, 28.0 MHz splits a line by 1 mT. Vzz is the electric field gradient's principal value of largest size, and η is |Vxx − Vyy|/|Vzz|. In the methods other than HSE06, b and Vzz are from the principal values whose axes lie nearest to HSE06's. An atom's spin is the net spin, in electrons, of all the space that is nearer to it than to any other atom, so a vacancy's is shared among its neighbours. The parts by angular momentum are those within its PAW sphere, which misses much of a diffuse orbital and can take in some of a neighbour's. Places are in Å from the defect's middle. They and the axes are in the Cartesian frame of the primitive cell below. A small v is a vacancy.", "notes": ["In HSE06 21% of the net spin lies on the half of the cell's atoms that are furthest from the defect and from its main spins, so its couplings probably depend on the cell's size.", "In PBEsol on the mesh a level is partly filled, or a filled one lies above an empty one, so there the state isn't a gapped ground state at this spin.", "In PBEsol the largest coupling of the atom with the most spin differs between the one k-point and the mesh by 37% of the larger, so the other methods' values may be rough too."], "structure_in_HSE06": {"in_words": "One O lies 0.65 Å from a 4-fold site of C, with 3 Si at 1.77 to 1.87 Å. One S lies on a 4-fold site of C, with 4 Si at 2.15 to 2.48 Å and 1 O at 2.68 Å. Those two atoms are 2.68 Å apart. Of the host's other atoms, these have drawn together: Si–Si from 3.08 to 2.39 Å.", "atoms_as_element_x_y_z_spin": ["O 0.46 1.25 -0.16 0.03", "S -0.46 -1.25 0.16 0.03", "Si -0.67 2.29 0.72 0.01", "Si 0.95 1.37 -1.90 0.11", "Si 1.50 0.09 0.87 0.05", "Si -0.52 -3.29 0.84 0.00", "Si -2.28 -0.30 0.84 0.01", "Si -0.52 -1.30 -2.02 0.06"]}, "spin_on_all_atoms_by_element": {"HSE06": {"C": 0.23, "O": 0.03, "S": 0.03, "Si": 0.72}, "DD-PBE0": {"C": 0.23, "O": 0.03, "S": 0.03, "Si": 0.72}, "r²SCAN": {"C": 0.22, "O": 0.03, "S": 0.03, "Si": 0.72}, "PBEsol": {"C": 0.25, "O": 0.02, "S": 0.03, "Si": 0.69}, "PBEsol on the mesh": {"C": 0.29, "O": 0.02, "S": 0.02, "Si": 0.67}}, "isotopes": {"¹⁷O": {"I": "5/2", "γ/2π_MHz/T": -5.774, "Q_barn": -0.0256, "natural_abundance_percent": 0.038, "tests_on_radicals": {"with s-like spin": {"all_electron_a_in_HSE06_MHz": -275, "VASP's_error_percent": {"HSE06": 3, "r²SCAN": 15, "PBEsol": 6}}, "with pure p spin": {"all_electron_a_in_HSE06_MHz": -58.8, "VASP's_error_percent": {"HSE06": 5, "r²SCAN": 69, "PBEsol": 19}}, "VASP's_error_in_b_in_HSE06_percent": 2}}, "³³S": {"I": "3/2", "γ/2π_MHz/T": 3.272, "Q_barn": -0.0678, "natural_abundance_percent": 0.76, "tests_on_radicals": {"with s-like spin": {"all_electron_a_in_HSE06_MHz": 230, "VASP's_error_percent": {"HSE06": 1, "r²SCAN": -3, "PBEsol": 3}}, "with pure p spin": {"all_electron_a_in_HSE06_MHz": 34.3, "VASP's_error_percent": {"HSE06": -1, "r²SCAN": -18, "PBEsol": 18}}, "VASP's_error_in_b_in_HSE06_percent": 0}}, "²⁹Si": {"I": "1/2", "γ/2π_MHz/T": -8.465, "natural_abundance_percent": 4.6832, "tests_on_radicals": {"with s-like spin": {"all_electron_a_in_HSE06_MHz": -416, "VASP's_error_percent": {"HSE06": 1, "r²SCAN": -5, "PBEsol": 2}}, "with pure p spin": {"all_electron_a_in_HSE06_MHz": -145, "VASP's_error_percent": {"HSE06": 3, "r²SCAN": -15, "PBEsol": 8}}, "VASP's_error_in_b_in_HSE06_percent": -1}}, "¹³C": {"I": "1/2", "γ/2π_MHz/T": 10.708, "natural_abundance_percent": 1.07, "tests_on_radicals": {"with s-like spin": {"all_electron_a_in_HSE06_MHz": 288, "VASP's_error_percent": {"HSE06": 1, "r²SCAN": 9, "PBEsol": 5}}, "with pure p spin": {"all_electron_a_in_HSE06_MHz": 83.2, "VASP's_error_percent": {"HSE06": 5, "r²SCAN": 40, "PBEsol": 19}}, "VASP's_error_in_b_in_HSE06_percent": 3}}}, "about_the_shells": "No symmetry was imposed on the runs. The approximate point group has those of the crystal's operations that keep the nearby atoms within 0.07 Å (0.2 Å in a flexible network, if its bonds match), and the main spins and their couplings within 15%, in HSE06 or on a mesh if one was run. Spins and tensors are averaged over it, since the supercell and its k-point often have less symmetry than the defect. Where they split like nuclei by more than that, the group found is too low. A shell is the nuclei of one element that lie about as far from the defect's middle and whose principal values match within about 5% of the largest, by symmetry or by chance. Its values are their mean, and its place, neighbours and axis are those of one of them. Only the defect's own atoms, those with the most spin and the most strongly coupled are given, and none that lies nearly as close to the defect's image in the next cell. The values are for one frozen structure, whose spin can be gathered on fewer atoms than ESR finds. A real centre that hops or tunnels between like distortions shows their average, and one on another of the host's sites may differ.", "approximate_point_group": "C1", "shells": [{"nucleus": "¹⁷O", "count": 1, "role": "the defect's own", "place_Å": "0.46 1.25 -0.16", "from_the_nearest_atom_with_the_most_spin_Å": 1.81, "neighbours": "3 Si at 1.77 to 1.87 Å", "spin_on_each_atom": {"HSE06": 0.026, "DD-PBE0": 0.025, "r²SCAN": 0.025, "PBEsol": 0.024, "PBEsol on the mesh": 0.019}, "spin_in_its_sphere_in_HSE06": {"s": 0.01, "p": 0.003}, "isotropic_a_MHz": {"HSE06": -95.7, "DD-PBE0": -92.6, "r²SCAN": -94.1, "PBEsol": -81.2, "PBEsol on the mesh": -65.0}, "core's_part_of_a_in_HSE06_MHz": -1.42, "axial_b_MHz": {"HSE06": -1.53, "DD-PBE0": -1.47, "r²SCAN": -1.57, "PBEsol": -1.3, "PBEsol on the mesh": -0.9}, "principal_values_in_HSE06_MHz": [-98.7, -94.6, -93.7], "axis_of_b_in_HSE06": "0.98 0.05 -0.21", "quadrupole_coupling_eQVzz/h_MHz": {"HSE06": 6.65, "DD-PBE0": 6.52, "r²SCAN": 6.49, "PBEsol": 6.14, "PBEsol on the mesh": 6.17}, "η_in_HSE06": 0.31}, {"nucleus": "³³S", "count": 1, "role": "the defect's own", "place_Å": "-0.46 -1.25 0.16", "from_the_nearest_atom_with_the_most_spin_Å": 3.61, "neighbours": "4 Si at 2.15 to 2.48 Å", "spin_on_each_atom": {"HSE06": 0.028, "DD-PBE0": 0.028, "r²SCAN": 0.029, "PBEsol": 0.028, "PBEsol on the mesh": 0.018}, "spin_in_its_sphere_in_HSE06": {"s": 0.001, "p": 0.005, "d": 0.006}, "isotropic_a_MHz": {"HSE06": 3.25, "DD-PBE0": 3.08, "r²SCAN": 2.46, "PBEsol": 3.29, "PBEsol on the mesh": 4.02}, "axial_b_MHz": {"HSE06": 1.39, "DD-PBE0": 1.39, "r²SCAN": 1.42, "PBEsol": 1.3, "PBEsol on the mesh": 0.78}, "principal_values_in_HSE06_MHz": [6.04, 2.11, 1.61], "axis_of_b_in_HSE06": "0.61 0.24 0.76", "quadrupole_coupling_eQVzz/h_MHz": {"HSE06": 8.72, "DD-PBE0": 8.54, "r²SCAN": 8.32, "PBEsol": 7.85, "PBEsol on the mesh": 7.75}, "η_in_HSE06": 0.17}, {"nucleus": "²⁹Si", "count": 1, "caution": "Some of these results are doubtful; see the notes after them.", "place_Å": "-0.67 2.29 0.72", "from_the_nearest_atom_with_the_most_spin_Å": 3.22, "neighbours": "1 O at 1.77 Å and 3 C at 1.84 to 1.88 Å", "spin_on_each_atom": {"HSE06": 0.013, "DD-PBE0": 0.012, "r²SCAN": 0.012, "PBEsol": 0.011, "PBEsol on the mesh": 0.012}, "spin_in_its_sphere_in_HSE06": {"s": 0.006, "p": 0.004}, "isotropic_a_MHz": {"HSE06": -54.2, "DD-PBE0": -54.5, "r²SCAN": -54.1, "PBEsol": -52.9, "PBEsol on the mesh": -20.5}, "axial_b_MHz": {"HSE06": -1.31, "DD-PBE0": -1.29, "r²SCAN": -1.22, "PBEsol": -1.14, "PBEsol on the mesh": -1.18}, "principal_values_in_HSE06_MHz": [-56.8, -53.0, -52.7], "axis_of_b_in_HSE06": "0.61 -0.56 -0.56", "notes_on_the_results": {"caution": ["Between the one k-point and the mesh, PBEsol differs by over a third in this shell's largest hyperfine coupling, so every method is rough there."]}}, {"nucleus": "²⁹Si", "count": 1, "caution": "Some of these results are doubtful; see the notes after them.", "place_Å": "-2.28 -0.30 0.84", "from_the_nearest_atom_with_the_most_spin_Å": 4.55, "neighbours": "3 C at 1.83 to 1.85 Å and 1 S at 2.17 Å", "spin_on_each_atom": {"HSE06": 0.011, "DD-PBE0": 0.011, "r²SCAN": 0.011, "PBEsol": 0.012, "PBEsol on the mesh": 0.01}, "spin_in_its_sphere_in_HSE06": {"s": 0.005, "p": 0.003}, "isotropic_a_MHz": {"HSE06": -47.6, "DD-PBE0": -48.5, "r²SCAN": -50.0, "PBEsol": -50.3, "PBEsol on the mesh": -29.5}, "axial_b_MHz": {"HSE06": -1.0, "DD-PBE0": -1.02, "r²SCAN": -1.04, "PBEsol": -1.07, "PBEsol on the mesh": -0.38}, "principal_values_in_HSE06_MHz": [-49.6, -46.7, -46.6], "axis_of_b_in_HSE06": "0.88 -0.06 -0.47", "notes_on_the_results": {"caution": ["Between the one k-point and the mesh, PBEsol differs by over a third in this shell's largest hyperfine coupling, so every method is rough there."]}}, {"nucleus": "²⁹Si", "count": 1, "caution": "Some of these results are doubtful; see the notes after them.", "place_Å": "1.50 0.09 0.87", "from_the_nearest_atom_with_the_most_spin_Å": 3.1, "neighbours": "1 O at 1.87 Å, 2 C at 1.88 to 1.89 Å, 1 Si at 2.39 Å and 1 S at 2.48 Å", "spin_on_each_atom": {"HSE06": 0.048, "DD-PBE0": 0.047, "r²SCAN": 0.051, "PBEsol": 0.043, "PBEsol on the mesh": 0.035}, "spin_in_its_sphere_in_HSE06": {"s": 0.004, "p": 0.017, "d": 0.002}, "isotropic_a_MHz": {"HSE06": -34.0, "DD-PBE0": -34.3, "r²SCAN": -42.3, "PBEsol": -34.9, "PBEsol on the mesh": -10.7}, "axial_b_MHz": {"HSE06": -5.37, "DD-PBE0": -5.39, "r²SCAN": -5.93, "PBEsol": -5.05, "PBEsol on the mesh": -4.46}, "principal_values_in_HSE06_MHz": [-44.7, -29.5, -27.7], "axis_of_b_in_HSE06": "0.74 0.28 0.61", "notes_on_the_results": {"caution": ["Between the one k-point and the mesh, PBEsol differs by over a third in this shell's largest hyperfine coupling, so every method is rough there."]}}, {"nucleus": "²⁹Si", "count": 1, "role": "the one with the most spin in HSE06", "caution": "Some of these results are doubtful; see the notes after them.", "place_Å": "0.95 1.37 -1.90", "neighbours": "1 O at 1.81 Å and 3 C at 1.84 to 1.87 Å", "spin_on_each_atom": {"HSE06": 0.107, "DD-PBE0": 0.103, "r²SCAN": 0.107, "PBEsol": 0.088, "PBEsol on the mesh": 0.053}, "spin_in_its_sphere_in_HSE06": {"s": 0.003, "p": 0.034, "d": 0.008}, "isotropic_a_MHz": {"HSE06": -16.2, "DD-PBE0": -14.4, "r²SCAN": -28.0, "PBEsol": -12.3, "PBEsol on the mesh": -8.57}, "axial_b_MHz": {"HSE06": -11.2, "DD-PBE0": -11.0, "r²SCAN": -11.5, "PBEsol": -9.63}, "principal_values_in_HSE06_MHz": [-38.6, -4.32], "axis_of_b_in_HSE06": "0.24 -0.04 0.97", "notes_on_the_results": {"caution": ["Between the one k-point and the mesh, PBEsol differs by over a third in this shell's largest hyperfine coupling, so every method is rough there."]}}, {"nucleus": "¹³C", "count": 1, "caution": "Some of these results are doubtful; see the notes after them.", "place_Å": "2.56 -3.06 -2.38", "from_the_nearest_atom_with_the_most_spin_Å": 4.73, "neighbours": "4 Si at 1.88 to 1.89 Å", "spin_on_each_atom": {"HSE06": 0.011, "DD-PBE0": 0.011, "r²SCAN": 0.011, "PBEsol": 0.011, "PBEsol on the mesh": 0.008}, "spin_in_its_sphere_in_HSE06": {"s": 0.005}, "isotropic_a_MHz": {"HSE06": 36.6, "DD-PBE0": 36.1, "r²SCAN": 35.7, "PBEsol": 34.7, "PBEsol on the mesh": 23.2}, "core's_part_of_a_in_HSE06_MHz": 1.12, "axial_b_MHz": {"HSE06": 0.33, "DD-PBE0": 0.32, "r²SCAN": 0.31, "PBEsol": 0.29, "PBEsol on the mesh": -0.08}, "principal_values_in_HSE06_MHz": [37.2, 36.4, 36.1], "axis_of_b_in_HSE06": "0.39 0.64 0.67", "notes_on_the_results": {"caution": ["Between the one k-point and the mesh, PBEsol differs by over a third in this shell's largest hyperfine coupling, so every method is rough there."]}}, {"nucleus": "²⁹Si", "count": 1, "caution": "Some of these results are doubtful; see the notes after them.", "place_Å": "-0.52 -1.30 -2.02", "from_the_nearest_atom_with_the_most_spin_Å": 3.05, "neighbours": "3 C at 1.83 to 1.85 Å and 1 S at 2.18 Å", "spin_on_each_atom": {"HSE06": 0.062, "DD-PBE0": 0.061, "r²SCAN": 0.062, "PBEsol": 0.055, "PBEsol on the mesh": 0.029}, "spin_in_its_sphere_in_HSE06": {"s": 0.001, "p": 0.015, "d": 0.007}, "isotropic_a_MHz": {"HSE06": -6.96, "DD-PBE0": -6.64, "r²SCAN": -13.6, "PBEsol": -7.89, "PBEsol on the mesh": -3.0}, "axial_b_MHz": {"HSE06": -5.15, "DD-PBE0": -5.08, "r²SCAN": -5.44, "PBEsol": -4.51, "PBEsol on the mesh": -1.64}, "principal_values_in_HSE06_MHz": [-17.3, -2.07, -1.56], "axis_of_b_in_HSE06": "0.39 -0.03 0.92", "notes_on_the_results": {"caution": ["Between the one k-point and the mesh, PBEsol differs by over a third in this shell's largest hyperfine coupling, so every method is rough there."]}}], "agreement_between_methods": {"about": "Each is against HSE06. The overlap is 1 − Σ|s − s′|/Σ(|s| + |s′|) over all atoms, and is 1 where their spins are the same. The counts and the mean are over the shells above that have a principal value of 5 MHz or more in HSE06, and the mean is of the changes' sizes, in the principal value whose axis lies nearest to that of HSE06's largest.", "DD-PBE0": {"overlap_of_the_atoms'_spins": 0.99, "shells_with_the_same_sign_of_a": "8 of 8", "same_strongest_shell": true, "mean_change_in_the_largest_principal_value_percent": 2}, "r²SCAN": {"overlap_of_the_atoms'_spins": 0.98, "shells_with_the_same_sign_of_a": "8 of 8", "same_strongest_shell": true, "mean_change_in_the_largest_principal_value_percent": 15}, "PBEsol": {"overlap_of_the_atoms'_spins": 0.94, "shells_with_the_same_sign_of_a": "8 of 8", "same_strongest_shell": true, "mean_change_in_the_largest_principal_value_percent": 7}}, "host_crystal": {"space_group": "P6_3mc", "primitive_cell_Å": ["3.0779 0.0000 0.0000", "-1.5390 2.6655 0.0000", "0.0000 0.0000 10.0772"], "supercell_matrix": [[0, 4, 0], [2, -1, -1], [-5, -2, 0]], "nearest_image_Å": 12.3}, "run_times": ["a rough start in PBEsol or PBEsol+U, an HSE06 relaxation, and the couplings in HSE06 and then in the three other methods, and in PBEsol on a mesh, in VASP (160 atoms): 6,039 s on 16 vCPUs (AMD EPYC)."]}